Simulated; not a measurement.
{"formula": "HoScS3", "space_group": "Pnma", "property": "lattice thermal conductivity", "of": {"temperature_K": 300}, "method": {"name": "the phonons' Boltzmann equation with three-phonon, four-phonon and isotope scattering, and wave-like tunnelling between branches, on forces from r²SCAN", "program": "Our DFT code, phono3py 4.13 and FourPhonon 1.3, with our own scripts for the force constants", "known_error": "In our test of r²SCAN near 300 K on 44 crystals that are bonded in three dimensions, it lay typically 13% above single crystals' measured values and 50% above polycrystals', and one in ten was off by a factor of 2."}, "notes": ["Ho and Sc are ordered here on sites with like surroundings, over which a real sample may mix them at random. The conductivity is the ordered model's. Scattering by disorder is left out, so the disordered alloy's may be several times lower, above all where it mixes unlike masses.", "The conductivity is a mean over directions, for the perfect lattice as it is at 0 K, whether or not that survives to this temperature.", "The force constants were fitted to the forces in 70 randomly displaced supercells, with Born charges found by perturbation theory in our DFT code with r²SCAN.", "The strongest bonds set the cubic forces' share, which says little of a loosely held atom.", "The carriers' medians are weighted by the heat that each mode carries, and that of the free path needn't be the product of the other two. These medians follow whichever modes still carry the heat, so more scattering can raise them.", "Branches are counted from the lowest at each wavevector.", "The phonons' mesh has 315 wavevectors, and a listed mode's share of the heat is that of all its equivalent wavevectors together. The modes nearest Γ also stand for the longer waves that the mesh misses, so their shares, and those of the lowest frequencies, depend on the mesh. The four-phonon rates are sampled at random, so the lifetime and share of a mode that is scattered mostly that way can be far off.", "Tunnelling between branches is in the conductivity, and is left out of the shares of the heat and of the medians.", "The 4f levels of Ho, which scatter phonons and hold heat in a real crystal, are left out.", "An element's sites are numbered in the order in which the structure lists them.", "Wavevectors q are in the reciprocal axes of the conventional cell.", "Our tests of these vibrations against measurement had no crystal with a partly filled 4f shell in the core.", "The remaining notes are on the crystal's structure and ground state.", "Ho is calculated as trivalent, with its 4f electrons held in the core, so their moment and levels are left out. Its PAW file is pslibrary's, regenerated with an added f projector that was set by agreement with VASP.", "The gap in r²SCAN is usually too narrow, but the 4f levels that are left out, above all Pr's and Tb's, can really lie inside a wide gap, and make the real one narrower still."], "values": {"conductivity_W_per_m_K": 2.0, "conductivity_by_axis_W_per_m_K": {"a": 2.1, "b": 2.1, "c": 1.8}, "isotopically_pure_conductivity_W_per_m_K": 2.0, "conductivity_in_100_nm_grains_W_per_m_K": 1.6, "conductivity_by_axis_within_one_100_nm_grain_W_per_m_K": {"a": 1.6, "b": 1.7, "c": 1.4}, "frequency_below_which_heat_is_carried_in_100_nm_grains_cm-1": {"50%": 61, "90%": 259}, "percent_of_heat_by_the_lowest_three_branches_in_100_nm_grains": 36, "lattice_thermal_diffusivity_mm2_per_s": 1.1, "isochoric_heat_capacity_MJ_per_m3_K": 1.79, "heat_carriers": {"median_free_path_nm": 9.3, "median_speed_km_per_s": 2.0, "median_lifetime_ps": 5.9, "percent_of_heat_capacity_that_carries_half_the_heat": 1.1}, "frequency_below_which_heat_is_carried_cm-1": {"50%": 50, "90%": 236}, "percent_of_heat_by_frequency_cm-1": {"0 to 50": 54, "50 to 100": 18, "100 to 150": 10, "150 to 200": 5, "200 to 250": 5, "250 to 300": 4, "over 300": 4}, "percent_of_heat_by_branch": {"1": 15, "2": 18, "3": 12, "4": 16, "5": 3, "6": 2, "7 to 60": 35}, "modes_that_carry_the_most_heat": [{"branch": 4, "at": "q = (1/7, 0, 0)", "equivalent_wavevectors": 2, "frequency_cm-1": 41, "speed_km_per_s": 5.7, "lifetime_ps": 23, "percent_of_heat": 5.4}, {"branch": 4, "at": "q = (1/7, 0, 1/9)", "equivalent_wavevectors": 4, "frequency_cm-1": 50, "speed_km_per_s": 5.0, "lifetime_ps": 14, "percent_of_heat": 4.0}, {"branch": 2, "at": "q = (1/7, 0, 1/9)", "equivalent_wavevectors": 4, "frequency_cm-1": 26, "speed_km_per_s": 2.8, "lifetime_ps": 38, "percent_of_heat": 3.3}, {"branch": 1, "at": "q = (1/7, 0, 0)", "equivalent_wavevectors": 2, "frequency_cm-1": 21, "speed_km_per_s": 2.9, "lifetime_ps": 48, "percent_of_heat": 2.9}, {"branch": 2, "at": "q = (0, 1/5, 0)", "equivalent_wavevectors": 2, "frequency_cm-1": 22, "speed_km_per_s": 3.0, "lifetime_ps": 43, "percent_of_heat": 2.8}, {"branch": 3, "at": "q = (0, 0, 1/9)", "equivalent_wavevectors": 2, "frequency_cm-1": 29, "speed_km_per_s": 4.7, "lifetime_ps": 22, "percent_of_heat": 2.8}, {"branch": 1, "at": "q = (0, 1/5, 0)", "equivalent_wavevectors": 2, "frequency_cm-1": 15, "speed_km_per_s": 2.1, "lifetime_ps": 66, "percent_of_heat": 2.2}, {"branch": 2, "at": "q = (1/7, 0, 0)", "equivalent_wavevectors": 2, "frequency_cm-1": 22, "speed_km_per_s": 3.0, "lifetime_ps": 30, "percent_of_heat": 2.0}], "heat_capacity_weighted_anharmonic_linewidth_percent_of_frequency": 2.7, "cubic_forces_at_classical_thermal_displacements_percent_of_harmonic": 16, "four_phonon_percent_of_heat_carrying_phonons_scattering": 17, "tunnelling_percent_of_conductivity": 15}, "structure": {"cell": {"a": 6.975, "b": 9.511, "c": 6.353}, "sites": [["Ho", "4c", 0.1008, 0.25, 0.4585], ["Sc", "4a", 0, 0, 0], ["S", "4c", 0.4504, 0.25, 0.6467], ["S", "8d", 0.1843, 0.5722, 0.6761]], "relaxed_in": "r²SCAN", "starting_structure": "a calculated one from the Materials Project"}, "ground_state": {"method": "r²SCAN", "program": "our DFT code", "energy_above_hull_meV_per_atom": 9, "magnetic_order_without_4f_moments": "none"}, "notes_on_the_results": {"notes": ["The conductivity would be 22% higher without four-phonon scattering, and unchanged in the relaxation-time approximation.", "Our own correction for the longest sound waves, which phono3py's mesh samples poorly, gives 13% of the conductivity.", "The grains' walls are taken to scatter every phonon. The conductivity in grains includes 0.30 W/(m K) of tunnelling, which was calculated again with the walls' scattering added to the modes' widths. The values by axis within one grain include tunnelling.", "Tunnelling isn't calculated again for the mean values without four-phonon scattering and with one isotope of each element, but is held at 0.30 W/(m K).", "By the fitted force constants, the lowest optical mode at Γ is 27 cm⁻¹, with 60% of its kinetic energy on Ho and 31% on S (29% on S2); and the lowest mode of the waves that double the cell, at q = (1/2, 0, 1/2), is 31 cm⁻¹, moving the atoms mostly along b, with 71% of its kinetic energy on Ho and 23% on S (21% on S2). Under 40 cm⁻¹ the fit can be off by tens of cm⁻¹, and can hide a weak instability. A mode can be low because its atoms are heavy, so these shares needn't show which atom is held most loosely.", "A separate calculation of its harmonic spectrum, by frozen waves, found no imaginary mode at its own wavevectors.", "The remaining notes are on the crystal's structure and ground state.", "The crystal's relaxation began in space group Pna2_1 with 20 atoms in the primitive cell, and ended within 0.03 Å of the higher symmetry of space group Pnma."]}, "run_times": {"this_property": ["Drawing of randomly displaced supercells: 2 s on 4 vCPUs (AMD EPYC).", "Our DFT code, r²SCAN single point, 45 runs: from 8 s (60 atoms, 2×2×2 k-mesh) to 94 s (100 atoms, 4 k-points) on 16 vCPUs, summing to 19 min.", "Our DFT code, r²SCAN single point, 10 runs (100 atoms): from 4 s (6 k-points) to 4 s (2×2×2 k-mesh) on one H100 GPU, summing to 40 s.", "Our DFT code, r²SCAN single point, 19 runs: from 25 s (80 atoms, 4 k-points) to 2.9 min (100 atoms, 4 k-points) on 4 vCPUs, summing to 25 min.", "Our DFT code, r²SCAN DFPT permittivity and Born charges with their ground state (20 atoms, 36 k-points, 384-point k-mesh for the field's response in a reduced basis): 3.8 min on 16 vCPUs (Intel Xeon Platinum 8375C).", "phono3py and FourPhonon, phonon Boltzmann transport with three-phonon scattering and randomly sampled four-phonon processes, after a fit of force constants to given forces (20 atoms, 315 three-phonon q-points): 5.9 min on 16 vCPUs (AMD EPYC).", "Together these used 9.3 vCPU-hours and 40 s of an H100."]}}